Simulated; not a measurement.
{"property": "XPS core-level shifts at a defect", "host": "Hf₀.₅Zr₀.₅O₂ in hafnia's polar orthorhombic form, with Hf and Zr in alternate (001) planes", "formula": "HfZrO4", "space_group": "Pc", "defect": "S on a site of O", "symbol": "S_O(+2)", "charge": 2, "series": ["Core-level shifts of S in Hf₀.₅Zr₀.₅O₂ in hafnia's polar orthorhombic form, with Hf and Zr in alternate (001) planes", "Core-level shifts of the host's atoms around a guest on a site of O in Hf₀.₅Zr₀.₅O₂ in hafnia's polar orthorhombic form, with Hf and Zr in alternate (001) planes"], "method": "Every value is calculated by DFT, and not measured, in the plane-wave PAW program VASP 6.6.1. The cell has 144 sites, on a lattice from r²SCAN in our DFT code, with one mean-value k-point, a cutoff of 410 eV and the PAW files Hf_sv_GW, O, S_GW and Zr_sv. The start is the lowest state of this charge in an earlier search of many sites, shapes and spins, in r²SCAN and HSE06. Its relaxation is in the meta-GGA r²SCAN, as a closed shell. That state's bonds, charges and core levels are used to choose at most three atoms, within 5.5 Å of the defect. On that structure, r²SCAN, the screened hybrid HSE06 and the GGA PBEsol give each one's binding energy as the difference of two total energies (ΔSCF), without and with a whole core hole. Its electron leaves the cell, the valence electrons relax, and the atoms and the other core electrons are held. The hole has no spin, and there is no spin–orbit coupling. Such an energy holds a constant of the PAW file, so only its shift is given, from a reference in the same supercell. Our own code aligns each cell with the perfect one by its far atoms' core levels, and takes out the potential of a charged defect's images, as Kumagai and Oba's point charges (Phys. Rev. B 89, 195205) in the crystal's calculated static permittivity. Bader charges are from critic2, with the smooth valence density summed in the whole density's basins, so they can differ from all-electron ones. The warm-ups start from neutral atoms' density, which in a charged cell draws a harmless warning from VASP's mixer (BRMIX).", "definitions": "A positive shift is to a higher binding energy. It's that between two peaks of one sample, with one Fermi level, in the limit of few defects. A defect that moves the Fermi level also moves all the peaks together, which isn't counted. A charged defect's own potential is counted, with no screening by free carriers or by a nearby defect of the other sign. The initial-state part is from the Kohn–Sham core level in the ground state, and the screening part is the rest, which is negative where the electrons screen the hole better than at the reference. The final state is the one that an SCF with a closed shell reached, and there are no satellites, widths or intensities. Few atoms lie beside a dilute defect, so a shift doesn't show that its peak could be seen. A small v is a vacancy.", "lab_check": "This method missed its lab check, whose mark was a mean miss of 25%. On 36 shifts of a host's atom with one or two known bonds changed, r²SCAN's mean miss was 0.63 eV, or 56% of the measured shifts' mean size (59% in HSE06 and 52% in PBEsol). Of the 34 that were measured at 0.3 eV or more, it gave 33 the right sign and 1 almost no shift, but it gave the smaller shift of Si–H in silicon the wrong sign. All are lines of O, C, Si, Ge or As, so no metal's line was checked, and none was measured at a lone defect in a bulk crystal. They are of the same bond at a surface, at an interface or in a film, where its strain, screening and charge differ. Our shift was too large in 13 of the 14 where our defect was charged (mostly O–H), and too small in 15 of the 22 where it was neutral. On 6 shifts between two forms of a guest, mostly in heavily doped or implanted samples, r²SCAN's mean miss was 2.55 eV (89%), with every sign right. Most of that miss is from two shifts in SiO₂ between forms of opposite charge, which it made about 2.5 times too large.", "known_error": "In our tests in r²SCAN, a cell about twice as large moved 35 shifts at 16 charged defects by a mean 0.02 eV (1.5% of their mean size) and at most 0.08, and 12 shifts at 6 neutral ones by a mean 0.04 eV (6%) and at most 0.15, at a deep defect in silicon. A cutoff of 600 eV with harder PAW files for the light elements moved 20 shifts by a mean 0.01 eV (0.7%). Like atoms' core levels in the perfect cells differ by up to 0.04 eV, and mostly by under 0.01, so a shift of under 0.1 eV means little. Searching 47 defects again, with three times the random moves, found a state that was over 0.1 eV lower at 5 of their 154 stable charges (3%), all in oxides.", "notes": ["In our tests on a few gas molecules, the frozen core of this PAW file for S made S 2p shifts about 6% larger than all-electron ΔSCF's in PySCF.", "In our tests on a few gas molecules, this PAW file for Hf, with its frozen core, made Hf 4f shifts from the HfO₂ molecule's line about 0.3 eV (19%) larger than all-electron ΔSCF's in PySCF."], "lines": [{"line": "S 2p", "atom": "S1", "which": "the defect's own S", "neighbours_in_r²SCAN": "1 O at 1.70 Å, 2 Hf at 2.40 to 2.45 Å and 2 Zr at 2.55 to 3.07 Å", "Bader_charge_in_r²SCAN_e": -0.09, "against": "the line of S_O(0) in the same crystal", "shift_eV": {"r²SCAN": 3.14, "HSE06": 3.26, "PBEsol": 2.94}, "agreement_between_methods": "The three methods agree on the sign. They span 0.32 eV, or 10% of their mean size.", "parts_in_r²SCAN_eV": {"initial_state": 2.97, "screening": 0.17}, "alignment_and_images_included_in_r²SCAN_eV": 0.29, "reference_sites_in_r²SCAN": [{"neighbours": "3 Hf at 2.35 to 3.27 Å, 2 Zr at 2.50 to 2.99 Å and 7 O at 2.61 to 2.98 Å", "Bader_charge_e": -1.1}]}, {"line": "Hf 4f", "atom": "Hf4", "which": "the Hf whose bonds the defect changes most, or one of several such, which is on or near a site of its own, 2.4 Å from the nearest part of the defect", "neighbours_in_r²SCAN": "6 O at 1.97 to 2.20 Å and 1 S at 2.45 Å", "Bader_charge_in_r²SCAN_e": 2.56, "against": "the line of Hf in the perfect crystal", "shift_eV": {"r²SCAN": 0.11, "HSE06": 0.12, "PBEsol": 0.09}, "agreement_between_methods": "The three methods don't settle the sign, as at least one is within 0.1 eV of zero. They span 0.03 eV, or 28% of their mean size.", "parts_in_r²SCAN_eV": {"initial_state": 0.19, "screening": -0.08}, "alignment_and_images_included_in_r²SCAN_eV": 0.35, "reference_sites_in_r²SCAN": [{"neighbours": "7 O at 2.04 to 2.25 Å", "Bader_charge_e": 2.66}]}, {"line": "O 1s", "atom": "O2", "which": "the O whose bonds the defect changes most, or one of several such, which is on or near a site of its own, 1.7 Å from the nearest part of the defect", "neighbours_in_r²SCAN": "1 S at 1.70 Å, 1 Hf at 2.09 Å and 1 Zr at 2.23 Å", "Bader_charge_in_r²SCAN_e": -1.19, "against": "the line of O on the same kind of site in the perfect crystal", "shift_eV": {"r²SCAN": 2.46, "HSE06": 2.54, "PBEsol": 2.29}, "shift_from_the_mean_line_of_all_its_sites_eV": {"r²SCAN": 2.24, "HSE06": 2.3, "PBEsol": 2.06}, "agreement_between_methods": "The three methods agree on the sign. They span 0.25 eV, or 10% of their mean size.", "parts_in_r²SCAN_eV": {"initial_state": 2.52, "screening": -0.06}, "alignment_and_images_included_in_r²SCAN_eV": 0.36, "reference_sites_in_r²SCAN": [{"share": 0.25, "neighbours": "2 Hf at 2.12 to 2.24 Å and 2 Zr at 2.15 to 2.26 Å", "Bader_charge_e": -1.34, "shift_from_the_mean_eV": 0.21}, {"share": 0.25, "neighbours": "2 Hf at 2.13 to 2.25 Å and 2 Zr at 2.13 to 2.26 Å", "Bader_charge_e": -1.34, "shift_from_the_mean_eV": 0.23}, {"is_this_atom's": true, "share": 0.25, "neighbours": "2 Hf at 2.04 to 2.13 Å and 1 Zr at 2.17 Å", "Bader_charge_e": -1.32, "shift_from_the_mean_eV": -0.22}, {"share": 0.25, "neighbours": "2 Zr at 2.04 to 2.16 Å and 1 Hf at 2.13 Å", "Bader_charge_e": -1.32, "shift_from_the_mean_eV": -0.22}]}], "structure_in_r²SCAN": {"shape": "One S lies on a 3-fold site of O, with 1 O at 1.70 Å, 2 Hf at 2.40 to 2.45 Å and 2 Zr at 2.55 to 3.07 Å. Of the host's other atoms, these have drawn apart: Hf–O from 2.14 to 3.08 Å. The site of O that holds S is of kind 3 of 4, which has 2 Hf at 2.04 to 2.13 Å and 1 Zr at 2.17 Å in the perfect crystal.", "largest_force_eV_per_Å": 0.03, "triplet_above_the_closed_shell_at_this_structure_and_k_point_eV": 3.45, "nearest_and_most_shifted_atoms": {"columns": "atom, x, y and z (Å from the defect's middle), Bader charge (e), and initial-state shift (eV; Hf 4f, O 1s, S 2p and Zr 3d) from its own site in the perfect crystal, or for one of the defect's own atoms from its reference", "rows": ["S1 0.000 0.000 0.000 -0.09 +2.97", "O2 -1.672 -0.286 -0.108 -1.19 +2.52", "Hf3 1.242 -1.881 0.826 +2.54 +0.01", "Hf4 -1.665 1.560 0.881 +2.56 +0.19", "Zr5 0.779 1.301 -2.045 +2.60 +0.11", "O6 -0.467 -2.588 -0.564 -1.33 +0.34", "O7 -0.503 2.613 -0.572 -1.34 +0.33", "O8 2.690 -0.534 0.036 -1.31 +0.61", "O9 -1.109 0.297 2.597 -1.31 +0.24", "O10 -0.974 0.195 -2.666 -1.30 +0.25", "O11 2.091 2.128 -0.584 -1.34 +0.36", "Zr12 -1.801 -1.543 -1.944 +2.67 +0.37", "O13 1.588 -0.595 2.558 -1.32 +0.27", "O14 1.625 -0.466 -2.599 -1.30 +0.21", "O15 -0.297 -2.544 2.021 -1.33 +0.41", "O16 -0.328 2.659 2.001 -1.32 +0.51", "O17 -0.302 -2.506 -3.116 -1.33 +0.44", "O18 -3.121 -2.645 -0.534 -1.35 +0.46", "O19 -3.014 2.306 2.114 -1.31 +0.52", "O20 2.397 -3.010 2.061 -1.32 +0.56", "O21 2.351 2.233 -3.161 -1.33 +0.45"]}, "references": {"S_O(0)": "One S lies 0.39 Å from a 3-fold site of O, with 2 Hf at 2.35 to 2.40 Å, 2 Zr at 2.50 to 2.99 Å and 7 O at 2.61 to 2.98 Å. The site of O that holds S is of kind 3 of 4, which has 2 Hf at 2.04 to 2.14 Å and 1 Zr at 2.17 Å in the perfect crystal."}, "primitive_cell_Å": ["0.0000 5.0511 0.0000", "-0.0077 0.0000 5.0781", "5.2654 0.0000 -0.0080"], "supercell_matrix": [[-2, 1, -1], [1, -2, -1], [-1, -2, 1]], "nearest_image_Å": 12.5}, "run_times": ["r²SCAN relaxation in VASP, with core levels and a triplet's single point, 2 runs (144 atoms): 811 to 905 s each on 16 vCPUs (AMD EPYC, Intel Xeon).", "r²SCAN relaxation of the perfect cell in VASP, with core levels (144 atoms): 748 s on 16 vCPUs (AMD EPYC).", "r²SCAN single point in VASP, and its Bader charges in critic2, 3 runs (144 atoms): 203 to 346 s each on 16 vCPUs (AMD EPYC).", "r²SCAN single points without a core hole and with each, in VASP, from a semilocal warm-up, 4 runs (144 atoms): 384 to 1,108 s each on 16 vCPUs (AMD EPYC).", "HSE06 single point without a core hole, in VASP, from a semilocal warm-up, 3 runs (144 atoms): 1,276 to 1,562 s each on 16 vCPUs (AMD EPYC).", "HSE06 single point with a core hole, in VASP, from a semilocal warm-up, 9 runs (144 atoms): 953 to 1,634 s each on 16 vCPUs (AMD EPYC, Intel Xeon).", "PBEsol single points without a core hole and with each, in VASP, from a semilocal warm-up, 4 runs (144 atoms): 208 to 728 s each on 16 vCPUs (AMD EPYC).", "PBEsol single point without a core hole, in VASP, from a semilocal warm-up (144 atoms): 122 s on 16 vCPUs (AMD EPYC)."]}